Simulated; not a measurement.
{"formula": "Au8Ge", "space_group": "I4/mmm", "property": "relaxed structure and formation energy", "method": {"name": "r²SCAN", "program": "dft", "known_error": "On alloys and other crystals with few anions or none in our tests, it missed measured formation enthalpies by 0.05 eV per atom and volumes by 1.5% on average. Its competing phases and elements may have used any of our builds. Put on one zero, their energies agreed within 0.13 meV per atom in nine of ten, but about one magnetic run in fifty ended in another state."}, "notes": ["The values with spin–orbit coupling rest on a further run, with no atom moved. All the others leave it out.", "The hull is built from a list of measured and predicted phases of these elements, in the same method. Most of those were relaxed by a learned potential and then loosely by DFT, which in a few left the potential's cell as it was.", "In our tests the cohesive energies of 22 transition metals missed by 0.4 eV per atom on average, and a compound carries its elements' errors in proportion.", "The states at the Fermi level are averaged over about 0.1 eV.", "A label such as Au1 counts that element's sites, in the structure's order.", "The formation energy is relative to fcc Au and diamond Ge.", "Our list of phases has no other structure of this formula, so none was compared."], "values": {"formation_energy_eV_per_atom": 0.076, "energy_above_hull_meV_per_atom": 76, "cohesive_energy_eV_per_atom": 3.4, "band_gap_eV": 0.0, "states_at_fermi_level_per_eV_per_atom": 0.34, "unenhanced_sommerfeld_coefficient_mJ_per_K2_per_mol_of_atoms": 0.81, "density_g_per_cm3": 17.26, "volume_Å3_per_atom": 17.62, "magnetic_order": "none", "formation_energy_with_spin_orbit_eV_per_atom": 0.078, "band_gap_with_spin_orbit_eV": 0.0, "states_at_fermi_level_with_spin_orbit_per_eV_per_atom": 0.36, "dimensions_of_bonding": 3, "is_polar": false, "nearest_neighbours_Å": {"Au–Ge": 2.9, "Au–Au": 2.91}, "neighbours": {"Au1": "2 Ge at 2.90 Å and 10 Au (4 at 2.91, 4 at 2.93 and 2 at 2.96 Å) [cuboctahedron]", "Au2": "11 Au (8 at 2.91, 1 at 2.95 and 2 at 2.96 Å) and 1 Ge at 2.95 Å [cuboctahedron]", "Ge": "12 Au (8 at 2.90 and 4 at 2.95 Å) [cuboctahedron]"}, "lowest_mixture_of_other_formulas": [{"formula": "Au", "share_of_atoms": 0.889}, {"formula": "Ge", "share_of_atoms": 0.111}], "energy_above_that_mixture_meV_per_atom": 76}, "structure": {"cell": {"a": 8.839, "c": 4.061}, "sites": [["Au", "8h", 0.3344, 0.3344, 0], ["Au", "8i", 0.3333, 0, 0], ["Ge", "2a", 0, 0, 0]], "relaxed_in": "r²SCAN", "before_relaxation": {"source": "a calculated one from the Alexandria database", "space_group": "I4/mmm", "cell": {"a": 9.264, "c": 3.822}, "sites": [["Au", "8h", 0.3355, 0.3355, 0], ["Au", "8i", 0.3345, 0, 0], ["Ge", "2a", 0, 0, 0]]}}, "notes_on_the_results": {"notes": ["DFT reaches this structure both by itself and after a learned potential has taken the relaxation's first steps. No distortion of lower symmetry was looked for, except any that an order of spins or orbitals brings, so the crystal may be unstable against one.", "No lower state came from starting with parallel spins."]}, "run_times": {"relaxation_and_ground_state": ["The learned potential PET-MAD, first guess at the structure, which DFT may not use (9 atoms): 12 s on 4 vCPUs (Intel Xeon).", "r²SCAN single point, 6 runs (9 atoms): from 10 s (192 k-points, light settings) to 28 s (648 k-points) on 4 vCPUs (Intel Xeon), summing to 97 s.", "r²SCAN relaxation, 3 runs (9 atoms): from 14 s (320 k-points, 9 steps) to 16 s (648 k-points, 7 steps) on 16 vCPUs (Intel Xeon), summing to 45 s.", "r²SCAN relaxation (9 atoms, 81 k-points, 4 steps): 10 s on 4 vCPUs (Intel Xeon).", "r²SCAN single point with band energies (9 atoms, 320 k-points, bands at 145 k-points): 11 s on 16 vCPUs (Intel Xeon).", "r²SCAN single point with density of states (9 atoms, 192 k-points, 1,536-point k-mesh for the density of states): 32 s on 4 vCPUs (Intel Xeon).", "r²SCAN+SOC single point with density of states (9 atoms, 192 k-points, 1,536-point k-mesh for the density of states): 29 s on 16 vCPUs (Intel Xeon).", "Together these used 33 vCPU-minutes."]}}